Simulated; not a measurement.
{"formula": "Sr6TiRu2O12", "space_group": "C2/m", "property": "band gap and magnetic moments under pressure", "method": {"name": "r²SCAN, from cells of slightly less and more volume with the shape and atoms relaxed, at 0 K", "program": "dft", "known_error": "In our tests of r²SCAN on nine mostly stiff crystals without moments, the gap's dE/d ln V was on average 1.0 eV from the measured one and its dE/dP 7 meV per GPa, though a soft crystal's error per GPa can be many times that, and those tests say nothing of a magnet's slopes."}, "notes": ["The remaining notes are on the crystal's structure and ground state.", "r²SCAN can choose the wrong magnetic order, or give one to a crystal that really has none."], "caution": "Some of these results are doubtful; see the notes after them.", "values": {"gap_slope_with_pressure_meV_per_GPa": -0.2, "gap_slope_with_log_volume_eV": 0.03, "least_direct_gap_slope_with_log_volume_eV": null, "log_moment_slope_with_log_volume": 0.3, "hydrostatic_bulk_modulus_GPa": 142}, "structure": {"cell": {"a": 16.484, "b": 5.491, "c": 6.904, "beta": 113.44}, "sites": [["Sr", "4i", 0.1177, 0, 0.707], ["Sr", "4i", 0.2154, 0, 0.2919], ["Sr", "4i", 0.4517, 0, 0.7088], ["Ti", "2a", 0, 0, 0], ["Ru", "4i", 0.333, 0, 0.9999], ["O", "4e", 0.25, 0.25, 0], ["O", "4i", 0.0525, 0, 0.3161], ["O", "4i", 0.2804, 0, 0.676], ["O", "4i", 0.3885, 0, 0.3234], ["O", "8j", 0.0829, 0.2486, 0.0002]], "relaxed_in": "r²SCAN", "starting_structure": "a guess, made by putting other elements into another crystal's structure, and relaxing or resizing it with learned potentials"}, "ground_state": {"method": "r²SCAN", "program": "dft", "energy_above_hull_meV_per_atom": 0, "band_gap_eV": 0.17, "magnetic_order": "antiferromagnetic"}, "notes_on_the_results": {"notes": ["With 1% less and more volume (steps of 0.01 in ln V), and the shape and atoms relaxed, in the same magnetic order, the pressure changes by +1.46 and −1.39 GPa, which is a bulk modulus of 142 GPa. Each 1% of volume changes a by 0.32%, b by 0.32% and c by 0.35%, and the angles too.", "The r²SCAN gap changes by 0 meV when squeezed and by +1 meV when stretched, so dE/d ln V is 0.03 eV and dE/dP is −0.2 meV per GPa.", "The least direct gap is given no slope, since the cell folds the bands of a smaller one.", "The integral of the spin density's size, which is 0.19 μB per atom, changes by −0.30% when squeezed and by +0.29% when stretched, so d ln m/d ln V is 0.30.", "A slope of under 1 eV in the volume is within the method's error, so even its sign is unsure.", "The remaining notes are on the crystal's structure and ground state.", "In its magnetic order, a distortion strains the crystal by up to 0.2% and shifts atoms by up to 0.04 Å, which is averaged out in the structure that is given.", "Without a U, the gap in r²SCAN of a compound with moments on an open d shell can be several times too narrow.", "The ground state leaves out spin–orbit coupling, which is strong on Ru, and can change or remove the moments, and with them the order and any gap."]}, "run_times": {"this_property": ["r²SCAN relaxation in a fixed cell, 9 runs (84 atoms, 48 k-points, spin-polarised): from 5.2 min (4 steps) to 11 min (6 steps) on 16 vCPUs, summing to 63 min.", "r²SCAN single point with band energies, 3 runs (84 atoms, 48 k-points, bands at 110 k-points, spin-polarised): 7.5 to 12 min each on 16 vCPUs (AMD EPYC), summing to 27 min.", "Together these used 24 vCPU-hours."]}}